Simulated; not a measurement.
{"formula": "TiPd3", "space_group": "P6_3/mmc", "property": "surface energy and work function", "of": {"face": "(0 0 0 1)", "terminations": ["TiPd3, with TiPd3 at 2.25 Å beneath it as cut", "TiPd3, with TiPd3 at 2.25 Å beneath it as cut"]}, "method": {"name": "r²SCAN on a slab", "program": "dft", "known_error": "In our r²SCAN tests, work functions were 0.2 eV too low on average and up to 0.7 (37 faces of 16 crystals), and five elements' mean surface energies within 21% of measurement; compounds' are untested."}, "notes": ["The surface stress is rough: in our test on one face of a metal, it went from 0.8 to 1.9 N/m with the mesh and the thickness.", "The cut breaks 22.9 Pd–Pd (2.75 Å) and 22.9 Ti–Pd (2.75 Å) bonds per nm², for the two new faces together.", "The slab's two sides end in the same planes, but their atoms may lie differently, so its energy and stress are their means, and any pair of numbers has one for each.", "The slab is bare and stoichiometric. A learned potential (PET-OMat) chose its cut and starting positions, from which r²SCAN relaxed it, with its middle held. A reconstruction may have been missed, and no other thickness was tried."], "values": {"mean_surface_energy_J_per_m2": 1.72, "work_function_eV": [4.89, 4.97], "mean_tensile_surface_stress_averaged_over_directions_N_per_m": 1.7, "outer_atoms_move_out_from_slab_middle_A": [{"Ti": -0.17, "Pd": 0.0}, {"Ti": -0.23, "Pd": 0.02}]}, "structure": {"cell": {"a": 5.506, "c": 8.993}, "sites": [["Ti", "2a", 0, 0, 0], ["Ti", "2c", "1/3", "2/3", 0.25], ["Pd", "6g", 0.5, 0, 0], ["Pd", "6h", 0.8336, 0.6672, 0.25]], "relaxed_in": "r²SCAN", "starting_structure": "a calculated one from the Materials Project", "slab": {"atoms": 32, "thickness_A": 18.0, "surface_cell": {"a": 5.51, "b": 5.51, "gamma": 120.0}}}, "ground_state": {"method": "r²SCAN", "program": "dft", "energy_above_hull_meV_per_atom": 0, "magnetic_order": "none"}, "run_times": {"this_property": ["The learned potential PET-OMat, first guess at the structure, which DFT may not use (16 atoms): 8 s on 4 vCPUs (AMD EPYC).", "The learned potential PET-OMat, screening and relaxations of candidate slabs, 3 runs (at most 112 atoms): from 73 s (1 face) to 2.4 min (13 faces) on 16 vCPUs (AMD EPYC), summing to 4.9 min.", "r²SCAN relaxation in a fixed cell, 4 runs (cell with vacuum): from 35 s (32 atoms, 49 k-points, 5 steps) to 6.9 min (96 atoms, 14 k-points, 5 steps) on 16 vCPUs (AMD EPYC), summing to 10 min.", "r²SCAN single point, 8 runs: from 13 s (16 atoms, 800 k-points) to 4.1 min (96 atoms, 30 k-points, cell with vacuum) on 16 vCPUs, summing to 12 min.", "Together these used 7.2 vCPU-hours.", "These runs were for 4 cuts of its faces together."]}}